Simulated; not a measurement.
{"formula": "HgS", "space_group": "P3_221", "property": "point defect", "of": {"defect": "La on Hg's site"}, "method": {"name": "r²SCAN+rVV10 supercell at one k-point, searched from several starting structures in PBEsol, corrected for its size, and set against HSE06's band edges, with the energies of the states that are stable or nearly so from a larger supercell of 144 atoms", "program": "VASP 6.6.1, with our DFT code for the band edges and the permittivity, and pydefect 0.10.1 for the correction", "known_error": "Twenty donors' levels were 0.15 eV from measured ones on average, but the seven deeper than 0.1 eV were 0.4 off and the worst 1.4; formation energies were 0.5 eV off for Schottky and Frenkel pairs, nearly all in halides, and a like calculation of neutral oxygen vacancies was 0.8 eV off; those tests had no larger supercell."}, "notes": ["Charges from +1 to −1 were calculated, in a supercell of 54 atoms whose images lie 12.0 Å apart. There, at one mean-value k-point, away from Γ, VASP relaxed nine defect structures with PBEsol, and then, with r²SCAN+rVV10, the best at each charge that the defect held. A relaxation stops, often at its first step in the second functional, once it is predicted to gain under 4 meV more in the first or 8 meV in the second, and that gain is counted. One that runs out of steps may have up to 50 meV left. The size correction (after Kumagai and Oba) uses a static permittivity of 15 to 21 by axis.", "This La has its usual valence at a charge of +1, so at −1 the last electrons may be trapped on the host's atoms beside it. Only the nearest neighbours are listed, so longer bonds may be left out.", "The remaining notes are on the crystal's structure and ground state.", "The gap in r²SCAN+rVV10 is typically 20 to 30% too narrow, by our tests."], "values": {"host_band_gap_eV": 2.21, "stable_charges": [1, -1], "transition_levels": [{"charges": "+1/-1", "above_valence_band_eV": 2.02, "below_conduction_band_eV": 0.19}], "formation_energy_with_fermi_level_at_valence_band_top_eV": {"+1": -0.1, "-1": 3.94}, "formation_energy_with_fermi_level_in_mid_gap_eV": 1.01, "growth_for_these_energies": {"favours_the_defect": "most", "chemical_potentials_from_elements_at_0_K_eV": {"La": -5.62, "Hg": 0.0}, "in_equilibrium_with": ["elemental Hg", "solid La₂S₃ from the Materials Project"]}}, "structure": {"cell": {"a": 4.161, "c": 9.534}, "sites": [["Hg", "3a", 0.2768, 0, "2/3"], ["S", "3b", 0.5076, 0, "1/6"]], "relaxed_in": "r²SCAN+rVV10", "starting_structure": "a measured one from the Crystallography Open Database"}, "ground_state": {"method": "r²SCAN+rVV10", "program": "our DFT code", "energy_above_hull_meV_per_atom": 0, "magnetic_order": "none"}, "notes_on_the_results": {"notes": ["Aligned by the mean electrostatic potential, HSE06's valence-band top lies 0.36 eV below r²SCAN+rVV10's, and its conduction-band bottom 0.20 eV above r²SCAN+rVV10's, whose gap is 1.65 eV with the supercell's settings. These values leave out spin–orbit coupling, which narrows the ground state's gap by 0.02 eV. Unless it is said below, a deep level stays put while those edges move, so its depth changes by that edge's shift.", "With r²SCAN+rVV10, VASP also relaxed the states that are stable or nearly so in a larger supercell, of 144 atoms whose images lie 15.7 Å apart, and corrected them likewise. That changed their energies by +0.06 eV at +1 and −0.07 eV at −1. The results include those changes, while the structures and any other state's energy are the first cell's. Counting from the valence-band top, the first cell alone gave (+1/−1) at 2.08 eV.", "The level (+1/−1) takes more than one electron at once (negative U), and there the charge 0 lies 0.16 eV higher by a hydrogen-like estimate.", "At a charge of +1, it has 6 S at 2.75 to 3.07 Å, where Hg had 4 S at 2.39 to 3.11 Å, and lies 0.4 Å off the site. At a charge of −1, it has 5 S at 2.75 to 2.93 Å, where Hg had 4 S at 2.39 to 3.11 Å, and lies 0.4 Å off the site, and one S atom has moved 0.7 Å towards the defect's site.", "Where La has a partly filled d or f shell, its levels are less sure, since r²SCAN misplaces such a shell. At a charge of −1 the extra electrons spread widely from each of the search's usual starting structures that settled in PBEsol, whose conduction band lies too low. So three distorted starting structures were relaxed again at a k-point where that band lies 0.53 eV higher. The lowest structure that kept those electrons localised was relaxed in r²SCAN+rVV10 at the usual k-point, and kept them there too.", "With the Fermi level less than 0.10 eV above the valence-band top its energy is below zero, so it would form until it had pushed the Fermi level back."]}, "run_times": {"this_property": ["Our DFT code, r²SCAN single point, 2 runs (6 atoms): 6 s (72 k-points) and 11 s (300 k-points) on 4 vCPUs (AMD EPYC).", "Our DFT code, r²SCAN single point with band energies, 4 runs (6 atoms): from 6 s (72 k-points, bands at 12 k-points) to 11 s (72 k-points, bands at 69 k-points) on 4 vCPUs (AMD EPYC), summing to 30 s.", "Our DFT code, HSE06 single point with band energies (6 atoms, 72 k-points, bands at 2 k-points): 20 s on 16 vCPUs (AMD EPYC).", "Our DFT code, r²SCAN DFPT Γ-point phonons, permittivity and Born charges with their ground state (6 atoms, 144 k-points, further k-points of its own for the field's response): 19 s on 16 vCPUs (AMD EPYC).", "pydefect, finite-size charge corrections, 11 runs: 2 to 3 s each on 4 vCPUs, summing to 24 s.", "Its runs, timed or not, include those on the perfect crystal, and any on an element, but not those behind its hull of competing phases."]}}